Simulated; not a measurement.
{"formula": "NdZnSn", "space_group": "P6_3/mmc", "property": "plasma frequency and Fermi velocity", "method": {"name": "r²SCAN", "program": "Our DFT code and BoltzTraP2 26.3.1", "known_error": "In our tests on 28 metals, its plasma frequencies missed the measured ones by 13% in the median and were mostly too high, most of all in the magnets Fe and FeSn, at 1.7 and 2.6 times the measured."}, "notes": ["BoltzTraP2 interpolated the bands from 176 irreducible k-points. The sums over the Fermi surface are at 300 K, without spin–orbit coupling. The plasma frequency is Drude's, unscreened. All electrons are taken to have one mean free path λ, which isn't calculated. Correlations that make electrons heavier are left out.", "The remaining notes are on the crystal's structure and ground state.", "Nd is calculated as trivalent, with its 4f electrons held in the core, so their moment and levels are left out. Its PAW file is pslibrary's, regenerated with an added f projector that was set by agreement with VASP.", "The ground state's values with spin–orbit coupling are our DFT code's without it, plus the changes that VASP finds in r²SCAN, since our DFT code can't add it with our PAW files that hold 4f electrons in the core."], "structure": {"cell": {"a": 4.525, "c": 16.768}, "sites": [["Nd", "2a", 0, 0, 0], ["Nd", "2b", 0, 0, 0.25], ["Zn", "4f", "1/3", "2/3", 0.1571], ["Sn", "4f", "1/3", "2/3", 0.6164]], "relaxed_in": "r²SCAN", "starting_structure": "a calculated one from the Materials Project"}, "values": {"plasma_frequency_eV": 2.13, "rms_fermi_velocity_1e5_m_per_s": 4.84, "resistivity_times_mean_free_path_1e-16_ohm_m2": 55.8, "lowest_plasma_frequency_eV": 1.42, "highest_plasma_frequency_eV": 2.41, "resistivity_times_mean_free_path_along_best_axis_1e-16_ohm_m2": 45.2, "resistivity_times_mean_free_path_along_worst_axis_1e-16_ohm_m2": 104}, "ground_state": {"method": "r²SCAN", "program": "our DFT code", "energy_above_hull_meV_per_atom": 0, "magnetic_order_without_4f_moments": "none"}, "notes_on_the_results": {"notes": ["The plasma frequency is 2.41 eV in the ab plane and 1.42 along c, with a root mean square of 2.13. On their own k-mesh, these sums have 0.18 states per eV and atom at the Fermi level.", "The resistivity times λ is 45.2 × 10⁻¹⁶ Ω m² in the ab plane and 104 along c, with a harmonic mean of 55.8."]}, "run_times": {"this_property": ["Our DFT code, r²SCAN single point with band energies (12 atoms, 243 k-points, bands at 28 k-points): 18 s on 4 vCPUs (AMD EPYC).", "Our DFT code, r²SCAN single point with band energies, 4 runs (12 atoms, 243 k-points): from 10 s (bands at 81 k-points) to 25 s (bands at 320 k-points) on 16 vCPUs (AMD EPYC), summing to 76 s.", "BoltzTraP2, band interpolation and Boltzmann transport, 3 runs (12 atoms): from 4 s (6 bands, 28 irreducible k-points) to 5 s (8 bands, 176 irreducible k-points) on 4 vCPUs (AMD EPYC), summing to 14 s.", "Together these used 22 vCPU-minutes."]}}